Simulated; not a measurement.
{"formula": "MgZn6V12O24", "space_group": "P1", "property": "band gap", "method": {"name": "HSE06, without phonons or spin–orbit coupling", "program": "dft", "known_error": "In our tests on seven magnetic oxides of Ti or V, HSE06's gap was 0.9 to 2.2 eV wider than the measured one."}, "notes": ["Whether the gap is direct is judged in the zone of the magnetic cell, which is twice as large as the crystal's primitive cell and folds its bands.", "HSE06 can hold up moments and open a false gap in a compound that is really a metal, as many with one d electron or a mixed valence are.", "The remaining notes are on the crystal's structure and ground state.", "r²SCAN+U can choose the wrong magnetic order, or give one to a crystal that really has none."], "caution": "The crystal's structure or ground state is in some doubt; see the notes after the results.", "values": {"band_gap_eV": 1.65, "gap_type": "indirect", "least_direct_gap_eV": 1.7, "sizes_of_the_largest_moments_within_atomic_spheres_μB": {"V": 2.06}}, "structure": {"cell": {"a": 5.9, "b": 5.975, "c": 15.02, "alpha": 95.22, "beta": 89.67, "gamma": 119.72}, "sites": [["Mg", "1a", -0.0469, -0.0853, 0.0142], ["Zn", "1a", 0.219, 0.4445, 0.705], ["Zn", "1a", 0.4936, 0.003, 0.3714], ["Zn", "1a", 0.5365, 0.0867, 0.6203], ["Zn", "1a", 0.5913, 0.1885, 0.9759], ["Zn", "1a", 0.7901, 0.5831, 0.1373], ["Zn", "1a", 0.8114, 0.6455, 0.306], ["V", "1a", 0.0158, 0.0476, 0.4983], ["V", "1a", 0.0198, 0.5441, 0.4998], ["V", "1a", 0.1553, 0.3276, 0.3327], ["V", "1a", 0.2407, 0.9865, 0.8222], ["V", "1a", 0.2659, 0.542, 0.9791], ["V", "1a", 0.289, 0.103, 0.1698], ["V", "1a", 0.3003, 0.615, 0.1634], ["V", "1a", 0.5125, 0.5452, 0.4997], ["V", "1a", 0.7368, 0.982, 0.823], ["V", "1a", 0.7404, 0.4801, 0.8254], ["V", "1a", 0.809, 0.1086, 0.1708], ["V", "1a", 0.8767, 0.7626, 0.6609], ["O", "1a", -0.0118, 0.4679, 0.2443], ["O", "1a", -0.0154, -0.0174, 0.2539], ["O", "1a", 0.037, 0.0937, 0.7413], ["O", "1a", 0.0512, 0.6425, 0.748], ["O", "1a", 0.1237, 0.257, 0.0846], ["O", "1a", 0.1701, 0.898, 0.5759], ["O", "1a", 0.1271, 0.7542, 0.0785], ["O", "1a", 0.1963, 0.4076, 0.5712], ["O", "1a", 0.3151, 0.6554, 0.4159], ["O", "1a", 0.3292, 0.2052, 0.4211], ["O", "1a", 0.4174, 0.3285, 0.9027], ["O", "1a", 0.4319, 0.8536, 0.9024], ["O", "1a", 0.4532, 0.462, 0.2473], ["O", "1a", 0.4766, -0.0414, 0.2396], ["O", "1a", 0.5598, 0.1225, 0.7518], ["O", "1a", 0.5876, 0.6295, 0.745], ["O", "1a", 0.6103, 0.2266, 0.0995], ["O", "1a", 0.6219, 0.7531, 0.0816], ["O", "1a", 0.7028, 0.8886, 0.5728], ["O", "1a", 0.7157, 0.4333, 0.5786], ["O", "1a", 0.8366, 0.683, 0.4311], ["O", "1a", 0.9088, 0.3418, 0.9041], ["O", "1a", 0.8636, 0.1947, 0.4176], ["O", "1a", 0.9183, 0.8431, 0.8902]], "relaxed_in": "r²SCAN+U (U = 1 eV on V)", "starting_structure": "a calculated one from the Materials Project"}, "ground_state": {"method": "r²SCAN+U", "program": "dft", "energy_above_hull_meV_per_atom": 81, "band_gap_eV": 0.9, "magnetic_order": "antiferromagnetic"}, "notes_on_the_results": {"notes": ["The remaining notes are on the crystal's structure and ground state.", "The crystal's relaxation moved far from the starting structure."]}, "run_times": {"this_property": ["HSE06 single point with band energies (86 atoms, 6 k-points, bands at 2 k-points, spin-polarised): 7.5 min on 32 vCPUs (Intel Xeon)."]}}